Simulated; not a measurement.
{"formula": "MgNb2Co2", "space_group": "P4/mbm", "property": "magnetocrystalline anisotropy and orbital moments", "method": {"name": "r²SCAN with spin–orbit coupling, in the projected form, by second variation, summed by tetrahedra, without the spins' canting", "program": "dft", "known_error": "On 20 ferromagnetic metals in our tests, given their measured structures and orders, it had the measured easy direction for 16 and the anisotropy constant within a factor of two for 10, but another order can reverse its sign. r²SCAN has no unique form for spins that can tilt. On 60 random magnets with small cells, in the DFT code but with smearing, older PAW data and coarser k-meshes, the spin–orbit part in its multicollinear form, which we trust less, differed from the projected form's by a median of 21%, and had the other sign for 6."}, "notes": ["The anisotropy is for 0 K, and includes the dipolar energy. We haven't tested the orbital moments against measurements.", "The remaining notes are on the crystal's structure and ground state.", "r²SCAN puts the magnetic metals Cr, Fe and Co too low in energy beside many of their compounds, so one that has been made can seem unstable, most of all where that element is among its competing phases.", "r²SCAN can give a metal moments that are too large, or that the real one lacks, and can choose the wrong order."], "values": {"anisotropy_constant_MJ_per_m3": 0.74, "anisotropy_energy_meV_per_magnetic_atom": 0.17, "easy_axis": "c", "direction_is_clear_of_the_k_point_error": true, "orbital_moments_μB": {"spins along c": {"Nb": 0.006, "Co": 0.053}, "spins along a": {"Nb": 0.001, "Co": 0.044}}}, "structure": {"cell": {"a": 7.107, "c": 3.007}, "sites": [["Mg", "2a", 0, 0, 0], ["Nb", "4h", 0.1657, 0.6657, 0.5], ["Co", "4g", 0.3708, 0.8708, 0]], "relaxed_in": "r²SCAN", "starting_structure": "a calculated one from the Alexandria database"}, "ground_state": {"method": "r²SCAN", "program": "dft", "energy_above_hull_meV_per_atom": 94, "magnetic_order": "antiferromagnetic"}, "notes_on_the_results": {"notes": ["In the calculated order, spins are parallel out to 3.01 Å, and opposed in all of the Co–Co pairs at 3.95 Å and in none at 3.97 Å. The real crystal's pattern can be another.", "Spin–orbit coupling is added to the collinear state by second variation. In r²SCAN the spin moments within atomic spheres are Nb ±0.04, Co ±1.06 μB.", "The easy axis is c. Spins at right angles to it, along a, cost 0.175 meV per magnetic atom more, so K = 0.74 MJ/m³, to within about 0.01 from the k-points and how they are summed.", "In meV per magnetic atom, the energy along a less that along c is made of +0.165 from spin–orbit coupling in second variation with smearing, +0.003 from removing the smearing and +0.006 from the dipolar fields between the atoms (without a sample's shape). Half the change in each element's spin–orbit energy is Mg +0.000, Nb +0.034, Co +0.124. That splits what two elements cause together equally between them, and would add up to the first part if second order were exact.", "Orbital moments are means over a site's atoms, projected on orthogonalised (Löwdin) atomic orbitals, in second variation, and positive where parallel to the atom's spin.", "The dipolar part is summed over the spin density of the run without spin–orbit coupling. It leaves out each atom's field on itself, taking an atom to be all the points that lie nearest to it.", "In its projected form, r²SCAN sees the spin density only along the direction that is being tested, so a tilt of the spins away from that direction has no exchange field. Symmetry lets the spins cant when they lie along some of these directions. The projected form leaves out the energy of that canting, which can exceed the whole anisotropy, and reverse its sign.", "The finest k-mesh has 2,048 points. The directions' energies are summed on it by tetrahedra, which have no smearing but converge more slowly with the k-mesh. The density, the spin and orbital moments and the elements' shares have a Gaussian smearing of 0.1 eV. The PAW data and the cutoff, of 561 eV, are the defaults of the DFT code."]}, "run_times": {"this_property": ["r²SCAN single point (10 atoms, 256 k-points, spin-polarised): 25 s on 4 vCPUs (Intel Xeon).", "NumPy and SciPy, dipolar sum over the spin density: 5 s on 4 vCPUs (Intel Xeon).", "r²SCAN single point with force-theorem magnetic anisotropy, continued from the converged state (10 atoms, 256 k-points, 2,048-point k-mesh for the non-self-consistent bands, spin-polarised): 4.7 min on 4 vCPUs (Intel Xeon).", "Together these used 21 vCPU-minutes."]}}